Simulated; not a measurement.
{"formula": "KPdF5", "space_group": "C2/c", "property": "Bader charges", "method": {"name": "r²SCAN, with Bader's analysis of the density", "program": "our DFT code", "known_error": "In our tests on over 100 crystals, our DFT code's and VASP's mean charges of an element differed by 0.01 e in the median, and by about 0.3 e at most, in perchlorates, where our DFT code's match a calculation with all the electrons."}, "notes": ["Sites are numbered by element in the order of the structure's list, and are given only where an element's atoms differ by 0.05 e or more.", "A Bader charge is not an oxidation state: in a salt it's usually smaller, and in an alloy it also counts how the atoms share the space.", "Our own script averages the atoms' charges, and gives any maximum of the density on a bond between two like atoms of a non-metal or metalloid to those atoms."], "caution": "The crystal's structure or ground state is in some doubt; see the notes after the results.", "values": {"mean_charges_e": {"K": 0.92, "Pd": 1.91, "F": -0.57}, "charges_of_unlike_sites_e": {"F1": -0.49, "F2": -0.58, "F3": -0.59}, "mean_basin_volumes_Å3": {"K": 19.2, "Pd": 10.4, "F": 15.2}}, "structure": {"cell": {"a": 8.913, "b": 10.49, "c": 6.747, "beta": 128.31}, "sites": [["K", "4e", 0, 0.1253, 0.25], ["Pd", "4c", 0.25, 0.25, 0], ["F", "4e", 0, 0.6729, 0.25], ["F", "8f", 0.149, 0.0917, 0.0075], ["F", "8f", 0.2392, 0.3044, 0.2608]], "relaxed_in": "r²SCAN", "starting_structure": "a calculated one from the Alexandria database"}, "ground_state": {"method": "r²SCAN", "program": "our DFT code", "energy_above_hull_meV_per_atom": 34, "magnetic_order": "none"}, "notes_on_the_results": {"notes": ["The basins leave out 15% of the cell, where the density is under 0.001 electrons per bohr³.", "The remaining notes are on the crystal's structure and ground state.", "The crystal lies 34 meV per atom above another structure of this formula, one built by analogy in space group P2_12_12_1.", "In our tests on compounds of Rh, Ir, Pd, Pt or Au with oxygen or a halogen, so narrow a gap in r²SCAN was typically 45 to 65% narrower than HSE06's, which may itself be too wide."]}, "run_times": {"this_property": ["Our DFT code, r²SCAN single point with Bader charges (14 atoms, 168 k-points): 9 s on 16 vCPUs (Intel Xeon)."]}}